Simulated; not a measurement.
{"formula": "ZrPdZn11", "space_group": "C2/m", "property": "plasma frequency and Fermi velocity", "method": {"name": "r²SCAN", "program": "The DFT code and BoltzTraP2 26.3.1", "known_error": "In our tests on 28 metals, its plasma frequencies missed the measured ones by 13% in the median and were mostly too high, most of all in the magnets Fe and FeSn, at 1.7 and 2.6 times the measured."}, "notes": ["BoltzTraP2 interpolated the bands from 2390 irreducible k-points. The sums over the Fermi surface are at 300 K, without spin–orbit coupling. The plasma frequency is Drude's, unscreened. All electrons are taken to have one mean free path λ, which isn't calculated. Correlations that make electrons heavier are left out."], "structure": {"cell": {"a": 5.072, "b": 12.254, "c": 6.648, "beta": 112.22}, "sites": [["Zr", "2a", 0, 0, 0], ["Pd", "2c", 0, 0, 0.5], ["Zn", "2d", 0, 0.5, 0.5], ["Zn", "4e", 0.25, 0.25, 0], ["Zn", "8j", 0.1017, 0.3938, 0.2106], ["Zn", "8j", 0.1683, 0.175, 0.3506]], "relaxed_in": "r²SCAN", "starting_structure": "a calculated one from the Alexandria database"}, "values": {"plasma_frequency_eV": 4.91, "rms_fermi_velocity_1e5_m_per_s": 7.28, "resistivity_times_mean_free_path_1e-16_ohm_m2": 15.8, "lowest_plasma_frequency_eV": 4.35, "highest_plasma_frequency_eV": 5.73, "resistivity_times_mean_free_path_along_best_axis_1e-16_ohm_m2": 12.3, "resistivity_times_mean_free_path_along_worst_axis_1e-16_ohm_m2": 19.1}, "ground_state": {"method": "r²SCAN", "program": "dft", "energy_above_hull_meV_per_atom": 21, "magnetic_order": "none"}, "notes_on_the_results": {"notes": ["The plasma frequency is 5.73 eV at 7° from a, 4.53 at 7° from the normal to the ab plane and 4.35 along b, with a root mean square of 4.91. On their own k-mesh, these sums have 0.26 states per eV and atom at the Fermi level.", "The resistivity times λ is 12.3 × 10⁻¹⁶ Ω m² at 6° from a, 17.8 at 6° from the normal to the ab plane and 19.1 along b, with a harmonic mean of 15.8."]}, "run_times": {"this_property": ["r²SCAN single point with band energies, 8 runs (13 atoms, 240 k-points): from 17 s (bands at 318 k-points) to 37 s (bands at 1,195 k-points) on 16 vCPUs (AMD EPYC), summing to 3.7 min.", "BoltzTraP2, band interpolation and Boltzmann transport, 4 runs (13 atoms, 6 bands): from 6 s (124 irreducible k-points) to 31 s (2,390 irreducible k-points) on 4 vCPUs (AMD EPYC), summing to 56 s.", "Together these used 62 vCPU-minutes."]}}